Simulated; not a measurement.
{"formula": "C12H16MoO6S4", "space_group": "P-1", "property": "orbital make-up of the electronic states", "method": {"name": "r²SCAN+rVV10, with Löwdin's projections of the states", "program": "our DFT code", "known_error": "In our tests on 61 crystals, our DFT code and VASP agreed within 0.05 eV on a centre and 1 point on a share nine times in ten, but another choice of orbitals often changes a share by 10 to 60% of itself, and typically moves a centre by 0.1 eV, or by 0.3 for an early metal's d and 0.7 for a metal's p."}, "notes": ["Our DFT code projects the states on free atoms' orbitals, made orthogonal by Löwdin's method, and our own script averages over energy, so counts and shares are approximate.", "A shell's centre is the mean energy of the middle 80% of its filled states, over all its element's atoms, and its marks are the means around their 10% and 90% points. Its count includes its share of the bonds, so a formally empty shell has one too.", "What a shell has below the lowest energy that is counted, as in the 2s bands of N, O and F, is left out, so its count can be short.", "Energies are from the valence-band top, and states are counted down to −12 eV. A shell may have gaps between its marks, so its centre is a mean and needn't be a level. Weight in a distant band can pull a mark far out, and the centre too.", "The shares of the highest filled and the lowest empty state are means over any states that are degenerate with them. Those within 0.3 eV can differ, since a flatter band nearby can outweigh that state.", "The rest of the states lies in shells that aren't named, such as most elements' outer s, or in no orbital, as between the atoms. Most metals' empty p shells aren't projected on, so their neighbours' counts and shares take in part of that weight.", "The remaining notes are on the crystal's structure and ground state.", "In a crystal of molecules, the gap in r²SCAN+rVV10 was typically 35 to 45% narrower than by G₀W₀ in our tests."], "values": {"filled_shells": {"Mo 4d": {"electrons_per_atom": 4.6, "centre_eV": -2.13, "lower_mark_eV": -5.4, "upper_mark_eV": 0.0}, "H 1s": {"electrons_per_atom": 0.6, "centre_eV": -6.64, "lower_mark_eV": -9.7, "upper_mark_eV": -3.9}, "C 2p": {"electrons_per_atom": 2.8, "centre_eV": -5.66, "lower_mark_eV": -9.4, "upper_mark_eV": -2.5}, "O 2p": {"electrons_per_atom": 4.6, "centre_eV": -4.5, "lower_mark_eV": -8.0, "upper_mark_eV": -2.4}, "S 3p": {"electrons_per_atom": 2.9, "centre_eV": -3.51, "lower_mark_eV": -8.0, "upper_mark_eV": -0.8}}, "shares_within_0.3_eV_of_the_valence_band_top_percent": {"Mo 4d": 69, "C 2p": 14, "S 3p": 7, "O 2p": 4, "H 1s": 1, "the rest": 5}, "shares_within_0.3_eV_of_the_conduction_band_bottom_percent": {"Mo 4d": 45, "C 2p": 32, "S 3p": 13, "O 2p": 2, "H 1s": 1, "the rest": 7}, "shares_of_the_highest_filled_state_percent": {"Mo 4d": 69, "C 2p": 14, "S 3p": 8, "O 2p": 4, "H 1s": 1, "the rest": 5}, "shares_of_the_lowest_empty_state_percent": {"Mo 4d": 54, "C 2p": 35, "S 3p": 4, "H 1s": 1, "O 2p": 1, "the rest": 5}}, "structure": {"cell": {"a": 8.146, "b": 8.253, "c": 12.065, "alpha": 86.94, "beta": 79.29, "gamma": 85.99}, "sites": [["Mo", "2i", 0.2183, 0.2249, 0.1687], ["H", "2i", 0.0264, 0.6049, 0.433], ["H", "2i", -0.0559, 0.1948, 0.627], ["H", "2i", 0.0338, 1.0195, 0.7559], ["H", "2i", 0.1238, 0.2657, 0.9355], ["H", "2i", 0.1261, 0.7715, 0.8865], ["H", "2i", 0.1543, 0.5586, 0.0703], ["H", "2i", 0.1495, 0.2507, 0.561], ["H", "2i", 0.2756, 0.8607, 0.1469], ["H", "2i", 0.2436, 0.5556, 0.2749], ["H", "2i", 0.3353, 0.8292, 0.5209], ["H", "2i", 0.3701, 0.044, 0.9571], ["H", "2i", 0.3759, 0.3547, 0.9426], ["H", "2i", 0.4066, 0.6783, 0.4166], ["H", "2i", 0.4102, 0.7819, 0.9272], ["H", "2i", 0.5161, 0.6962, 0.5288], ["H", "2i", 0.5074, 0.3461, 0.2753], ["C", "2i", 0.0099, 0.8442, 0.9035], ["C", "2i", 0.041, 0.0238, 0.1666], ["C", "2i", 0.0298, 0.2925, 0.6107], ["C", "2i", 0.1204, 0.1743, 0.0032], ["C", "2i", 0.2017, 0.9592, 0.1141], ["C", "2i", 0.2519, 0.0545, 0.0149], ["C", "2i", 0.2555, 0.4851, 0.0975], ["C", "2i", 0.3053, 0.4856, 0.2047], ["C", "2i", 0.3719, 0.3759, 0.0305], ["C", "2i", 0.4429, 0.7624, 0.4729], ["C", "2i", 0.4444, 0.3754, 0.2052], ["C", "2i", 0.4849, 0.303, 0.0987], ["O", "2i", 0.0529, 0.3397, 0.7205], ["O", "2i", 0.1735, 0.503, 0.8365], ["O", "2i", 0.2988, 0.4903, 0.6327], ["O", "2i", 0.3487, 0.945, 0.7481], ["O", "2i", 0.5042, 0.8163, 0.2203], ["O", "2i", 0.4444, 0.1232, 0.5913], ["S", "2i", 0.0031, 0.6908, 0.6728], ["S", "2i", 0.1528, 0.5008, 0.7205], ["S", "2i", 0.2912, 0.0765, 0.3383], ["S", "2i", 0.518, 0.9487, 0.2914]], "relaxed_in": "r²SCAN+rVV10", "starting_structure": "a measured one from the Crystallography Open Database"}, "ground_state": {"method": "r²SCAN+rVV10", "program": "our DFT code", "energy_above_hull_meV_per_atom": 285, "magnetic_order": "none"}, "notes_on_the_results": {"notes": ["The remaining notes are on the crystal's structure and ground state.", "Its volume ends 7% smaller than in the measured structure from which it began. The calculation leaves out thermal and zero-point expansion."]}, "run_times": {"this_property": ["Our DFT code, r²SCAN+rVV10 single point with density of states (78 atoms, 36 k-points, 245-point k-mesh for the density of states): 5.0 min on 16 vCPUs (Intel Xeon)."]}}